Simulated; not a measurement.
{"formula": "Nb3Ge", "space_group": "Pm-3n", "property": "relaxed structure and ground state", "method": {"name": "PBE", "program": "dft", "in_general": "The crystal is relaxed with density functional theory in a plane-wave PAW code, using PBE, a GGA functional, with spin. DFT starts from a learned potential's guess (PET-MAD or PET-OMat) where that lies near the starting structure, and from the starting structure too where the guess goes far. A few collinear magnetic orders are tried wherever a moment survives, and the relaxation keeps the starting symmetry unless such an order lowers it. All this is at 0 K, for perfectly ordered crystals, without zero-point energy, spin–orbit coupling, a Hubbard U or long-range dispersion forces."}, "structure": {"cell": {"a": 5.163}, "sites": [["Nb", "6c", 0.25, 0, 0.5], ["Ge", "2a", 0, 0, 0]], "relaxed_in": "PBE", "starting_structure": "a calculated one from the Materials Project", "before_relaxation": {"space_group": "Pm-3n", "cell": {"a": 5.172}, "sites": [["Nb", "6c", 0.25, 0, 0.5], ["Ge", "2a", 0, 0, 0]]}}, "values": {"volume_Å3_per_atom": 17.2, "density_g_per_cm3": 8.48, "formation_energy_eV_per_atom": -0.288, "band_gap_eV": 0.0, "magnetic_order": "none"}, "notes_on_the_results": {"notes": ["Relaxed Nb₃Ge: space group Pm-3n, 8 atoms in the primitive cell, 17.20 Å³ per atom, 8.48 g/cm³", "Neighbours: Nb has 10 Nb (2 at 2.58 and 8 at 3.16 Å) and 4 Ge at 2.89 Å. Ge has 12 Nb at 2.89 Å [icosahedron].", "Formation energy: −0.288 eV per atom, from bcc Nb (space group Im-3m) and Ge (space group Fd-3m).", "Magnetism: no moments. No lower state came from starting with parallel or opposed spins.", "Band gap (PBE): none, so it is a metal. The density of states at the Fermi level, averaged over about 0.1 eV, is 1.75 per eV per atom."]}, "run_times": {"this_calculation": ["PBE single point, 11 runs: from 5 s (8 atoms, 256 k-points, light settings) to 30 s (16 atoms, 128 k-points, spin-polarised, light settings) on 4 vCPUs (Intel Xeon), summing to 2.4 min.", "PBE relaxation (8 atoms, 7×7×7 k-mesh, 4 steps): 8 s on 4 vCPUs (Intel Xeon).", "PBE single point with band energies, 2 runs (8 atoms, 500 k-points, bands at 78 k-points): 9 to 10 s each on 4 vCPUs (Intel Xeon).", "Together these used 11 vCPU-minutes."]}}